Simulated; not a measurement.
{"formula": "Ir4Zn5Ga", "space_group": "C2/m", "property": "orbital make-up of the electronic states", "method": {"name": "r²SCAN, with Löwdin's projections of the states", "program": "our DFT code", "known_error": "In our tests on 61 crystals, our DFT code and VASP agreed within 0.05 eV on a centre and 1 point on a share nine times in ten, but another choice of orbitals often changes a share by 10 to 60% of itself, and typically moves a centre by 0.1 eV, or by 0.3 for an early metal's d and 0.7 for a metal's p."}, "notes": ["Our DFT code projects the states on free atoms' orbitals, made orthogonal by Löwdin's method, and our own script averages over energy, so counts and shares are approximate.", "A shell's centre is the mean energy of the middle 80% of its filled states, over all its element's atoms, and its marks are the means around their 10% and 90% points. Its count includes its share of the bonds, so a formally empty shell has one too.", "In our tests against measurement (in arXiv:1505.05245 and arXiv:2007.11150), r²SCAN put the d states of Zn and Cd 1.6 to 3.2 eV too high.", "Energies are from the Fermi level, and states are counted down to −12 eV, or −17 for Zn 3d, Ga 4s and Ga 4p. A shell may have gaps between its marks, so its centre is a mean and needn't be a level. Weight in a distant band can pull a mark far out, and the centre too.", "Densities of states are of both spins, and are converged to about 5%, except beside narrow peaks and in dips. Those at the Fermi level are averaged over about 0.1 eV, so beside a steep edge they take in its tail.", "The rest of the states lies in shells that aren't named, such as most elements' outer s, or in no orbital, as between the atoms. Most metals' empty p shells aren't projected on, so their neighbours' counts and shares take in part of that weight.", "These states are calculated without spin–orbit coupling, which would split Ir 5d."], "values": {"filled_shells": {"Ir 5d": {"electrons_per_atom": 8.4, "centre_eV": -2.82, "lower_mark_eV": -5.9, "upper_mark_eV": -1.1}, "Zn 3d": {"electrons_per_atom": 10.0, "centre_eV": -7.55, "lower_mark_eV": -8.3, "upper_mark_eV": -6.6}, "Ga 4s": {"electrons_per_atom": 1.2, "centre_eV": -8.13, "lower_mark_eV": -10.5, "upper_mark_eV": -3.8}, "Ga 4p": {"electrons_per_atom": 2.8, "centre_eV": -4.87, "lower_mark_eV": -8.5, "upper_mark_eV": -1.4}}, "states_at_the_fermi_level_per_eV_per_atom": 0.23, "mean_states_per_eV_per_atom_in_ranges_from_the_fermi_level": {"−1.5 to 0 eV": 0.62, "−0.3 to 0 eV": 0.2, "0 to 0.3 eV": 0.32, "0 to 1.5 eV": 0.32}, "shares_at_the_fermi_level_percent": {"Ir 5d": 53, "Ga 4p": 10, "Zn 3d": 3, "Ga 4s": 1, "the rest": 33}, "states_at_the_fermi_level_per_eV_per_atom_of_its_element": {"Ir 5d": 0.31, "Zn 3d": 0.012, "Ga 4s": 0.024, "Ga 4p": 0.23}}, "structure": {"cell": {"a": 12.864, "b": 4.235, "c": 5.224, "beta": 106.61}, "sites": [["Ir", "4i", 0.1978, 0, 0.7976], ["Ir", "4i", 0.4063, 0, 0.6046], ["Zn", "2a", 0, 0, 0], ["Zn", "4i", 0.2032, 0, 0.3038], ["Zn", "4i", 0.3953, 0, 0.0917], ["Ga", "2c", 0, 0, 0.5]], "relaxed_in": "r²SCAN", "starting_structure": "a calculated one from the Alexandria database"}, "ground_state": {"method": "r²SCAN", "program": "our DFT code", "energy_above_hull_meV_per_atom": 84, "magnetic_order": "none"}, "notes_on_the_results": {"notes": ["Within 1.5 eV of the Fermi level the density of states, per eV and atom and averaged over about 0.1 eV, is highest (1.31) at −1.30 eV. Within 1.5 eV of the Fermi level it is lowest (0.20) at −0.20 eV."]}, "run_times": {"this_property": ["Our DFT code, r²SCAN single point with density of states (10 atoms, 567 k-points, 3,328-point k-mesh for the density of states): 75 s on 16 vCPUs (AMD EPYC)."]}}